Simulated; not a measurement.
{"material": "TiN(001) on HfO₂(001) (baddeleyite structure)", "family": "metal films on oxides and halides", "design": {"metal": "TiN(001)", "substrate": "HfO2(001)"}, "interface": "TiN(001) on HfO₂(001) (baddeleyite structure)", "metal_structure": "rock salt", "model": "A clean film on a clean face, at 0 K. It is strained to a common cell with at least six of its atoms to a layer, and never to a smaller one or a multiple of that, even where the two lattices match, so it usually meets the face at many different sites. The work of adhesion is the work to part them, or twice the metal's surface energy if that is less. The contact angle follows from it by the Young–Dupré equation.", "method": "r²SCAN+rVV10 with PAW at 450 eV, in the DFT code. The learned potential PET-MAD searched for the face's reconstruction and the film's placing, and DFT relaxed the lowest that it found, with the ceramic's lower half held and the film's outer layers rigid. There is no dipole correction. Each material's crystal and surface energy, and an insulator's band edges, were calculated once beforehand, and aren't among this design's timed runs.", "check_against_measurements": {"summary": "The work of adhesion was compared with published wetting, mostly read at second hand (Harding 1970, Ogino 1973, Li 1992, Gladkikh 2015, and others). Nearly all is of liquid drops, whose works were divided by 0.78, the median ratio of the liquids' measured tensions to the calculated surface energies. On 46 pairs, changes were 0.73 J/m² off, against 0.84 for predicting none, but changes of substrate alone were no better than predicting none, and Fe, Co and Ni on silica came out about 1 J/m² too low. So the least change is supported only for a change of metal. A single contact angle, fitted to all pairs, does better, at 0.60. Pairs that reacted in the laboratory were left out, though some are allowed here, such as Ti on MgO. The angle was not scored, and the height and the barrier are unchecked. Three pairs that were found later, on Y₂O₃ and BaTiO₃, were missed by 0.4 to 0.6 J/m², and leave those figures nearly as they are. Only 16 of the listed crystals were compared, so the rest are unchecked, as are films of Sb, Bi and compounds.", "properties": {"work of adhesion": {"bar": "missed, with an error in a change of 0.73 J/m² where at most 0.45 was allowed, and 73% of signs right where 80% were needed", "least_change_taken_as_resolved": "0.8 J/m²"}}, "failed": {"a work of adhesion's change between two substrates": "an error in a change of 0.68 J/m², against a bar of 0.45 and 0.60 for predicting no change"}}, "known_limit": "The work to part is the strained film's, while the metal's surface energy is the unstrained one. The contact angle, the cap on the work of adhesion and any interface energy therefore mix the two, and may be biased where the strain changes the film's area by over 5%, as it does in this cell. The size of that bias wasn't calculated.", "warnings": ["The film is perfectly ordered, and none of its elements is let gather at a face. Its contact angle is only formal."], "work_of_adhesion_J_per_m2": 1.07, "work_to_part_J_per_m2": 1.07, "work_to_part_before_sides_relax_J_per_m2": 1.93, "work_to_part_by_PET_MAD_J_per_m2": 0.65, "contact_angle_degrees": 113, "metal_surface_energy_J_per_m2": 1.78, "ceramic_surface_energy_mean_of_both_faces_J_per_m2": 2.01, "first_layer_above_highest_ceramic_atom_angstrom": 2.04, "first_layer_to_nearest_ceramic_atom": {"N–O": {"least_angstrom": 2.55, "mean_angstrom": 2.77}, "N–Hf": {"least_angstrom": 2.14, "mean_angstrom": 3.35}, "Ti–O": {"least_angstrom": 2.07, "mean_angstrom": 2.68}, "Ti–Hf": {"least_angstrom": 3.11, "mean_angstrom": 3.38}}, "in_the_top_angstrom_of_a_cell_of_the_bare_face": "2 O and 1 Hf", "area_angstrom2": 105.6, "film_principal_strains": [-0.0375, -0.0545], "angle_as_laid_between_film_shortest_in_plane_bond_and_face_shortest_repeat_degrees": 11.5, "k_mesh": [3, 3, 1], "electron_barrier_with_HSE06_edges_eV": 1.19, "ceramic_HSE06_gap_on_its_mesh_eV": 5.71, "barrier_range_over_the_middle_atoms_eV": 0.6, "barrier_definition": "The bulk's HSE06 conduction edge, lined up on the electrostatic potential at the slab's middle atoms, less the slab's r²SCAN+rVV10 Fermi level. The range is the span of those atoms' line-ups. That span is between single sites of a thin, relaxed slab, and isn't the mean's error. In 173 test designs the innermost atoms alone moved the mean by at most about 0.25 eV.", "bulk_HSE06_and_r2SCAN_edges_seconds_on_16_CPUs": 60, "crystals": ["HfO₂ is indexed in P21/c, with a = 5.092 Å, b = 5.184 Å, c = 5.259 Å, β = 99.3°, as DFT relaxed it."], "structure_relaxed_by_PET_MAD": {"cell_angstrom": [[10.185, 0.0, 0.0], [0.0, 10.368, 0.0], [0.0, 0.0, 29.615]], "elements": ["O", "O", "O", "O", "O", "O", "O", "O", "Hf", "Hf", "Hf", "Hf", "Hf", "Hf", "Hf", "Hf", "O", "O", "O", "O", "O", "O", "O", "O", "O", "O", "O", "O", "O", "O", "O", "O", "Hf", "Hf", "Hf", "Hf", "Hf", "Hf", "Hf", "Hf", "O", "O", "O", "O", "O", "O", "O", "O", "O", "O", "O", "O", "O", "O", "O", "O", "Hf", "Hf", "Hf", "Hf", "Hf", "Hf", "Hf", "Hf", "O", "O", "O", "O", "O", "O", "O", "O", "O", "O", "O", "O", "O", "O", "O", "O", "Hf", "Hf", "Hf", "Hf", "Hf", "Hf", "Hf", "Hf", "O", "O", "O", "O", "O", "O", "O", "O", "Ti", "Ti", "Ti", "Ti", "Ti", "Ti", "Ti", "Ti", "Ti", "Ti", "Ti", "Ti", "Ti", "N", "N", "N", "N", "N", "N", "N", "N", "N", "N", "N", "N", "N", "Ti", "Ti", "Ti", "Ti", "Ti", "Ti", "Ti", "Ti", "Ti", "Ti", "Ti", "Ti", "Ti", "N", "N", "N", "N", "N", "N", "N", "N", "N", "N", "N", "N", "N", "Ti", "Ti", "Ti", "Ti", "Ti", "Ti", "Ti", "Ti", "Ti", "Ti", "Ti", "Ti", "Ti", "N", "N", "N", "N", "N", "N", "N", "N", "N", "N", "N", "N", "N", "Ti", "Ti", "Ti", "Ti", "Ti", "Ti", "Ti", "Ti", "Ti", "Ti", "Ti", "Ti", "Ti", "N", "N", "N", "N", "N", "N", "N", "N", "N", "N", "N", "N", "N"], "positions_angstrom": [[1.488, 1.514, 5.5], [1.488, 6.698, 5.5], [6.58, 1.514, 5.5], [6.58, 6.698, 5.5], [3.794, 4.166, 5.854], [3.794, 9.35, 5.854], [8.887, 4.166, 5.854], [8.887, 9.35, 5.854], [0.268, 0.239, 6.414], [0.268, 5.422, 6.414], [5.36, 0.239, 6.414], [5.36, 5.422, 6.414], [2.623, 2.762, 6.657], [2.623, 7.946, 6.657], [7.715, 2.762, 6.657], [7.715, 7.946, 6.657], [4.128, 1.546, 7.155], [4.128, 6.73, 7.155], [9.22, 1.546, 7.155], [9.22, 6.73, 7.155], [1.038, 3.871, 7.583], [1.038, 9.055, 7.583], [6.131, 3.871, 7.583], [6.131, 9.055, 7.583], [1.408, 1.202, 8.057], [1.408, 6.386, 8.057], [6.501, 1.202, 8.057], [6.501, 6.386, 8.057], [3.356, 3.508, 8.587], [3.356, 8.692, 8.587], [8.449, 3.508, 8.587], [8.449, 8.692, 8.587], [5.029, 2.372, 8.974], [5.029, 7.555, 8.974], [10.122, 2.372, 8.974], [10.122, 7.555, 8.974], [2.172, 4.947, 9.362], [2.172, 10.131, 9.362], [7.265, 4.947, 9.362], [7.265, 10.131, 9.362], [3.828, 0.927, 9.732], [3.828, 6.111, 9.732], [8.92, 0.927, 9.732], [8.92, 6.111, 9.732], [0.587, 3.844, 10.377], [0.587, 9.028, 10.377], [5.68, 3.844, 10.377], [5.68, 9.028, 10.377], [1.061, 1.326, 10.741], [1.053, 6.497, 10.781], [6.163, 1.32, 10.7], [6.174, 6.5, 10.681], [2.931, 4.256, 11.267], [2.936, 9.421, 11.292], [8.027, 4.217, 11.2], [8.06, 9.405, 11.217], [4.589, 0.225, 11.597], [4.588, 5.411, 11.593], [9.669, 0.226, 11.606], [9.66, 5.341, 11.586], [1.718, 2.841, 12.024], [1.729, 7.996, 12.045], [6.798, 2.825, 11.99], [6.845, 7.985, 11.976], [3.425, 1.703, 12.398], [3.392, 6.826, 12.455], [8.496, 1.694, 12.423], [8.549, 6.805, 12.483], [0.207, 3.931, 12.911], [0.281, 9.173, 12.974], [5.286, 3.953, 12.962], [5.344, 9.133, 12.948], [0.649, 1.344, 13.527], [0.75, 6.549, 13.75], [5.756, 1.288, 13.385], [5.792, 6.502, 13.318], [2.574, 3.599, 13.975], [2.569, 8.709, 14.009], [7.723, 3.789, 13.766], [7.764, 8.859, 13.765], [4.16, 2.394, 14.246], [4.25, 7.632, 14.236], [9.246, 2.564, 14.231], [9.197, 7.546, 14.348], [1.608, 5.074, 14.87], [1.356, 10.142, 14.622], [6.444, 5.004, 14.585], [6.589, 10.176, 14.545], [3.102, 0.895, 15.035], [3.616, 5.993, 15.247], [8.038, 1.169, 15.101], [7.896, 6.328, 15.331], [5.485, 3.524, 15.518], [5.46, 8.673, 15.493], [-0.072, 4.085, 15.466], [-0.186, 9.004, 15.51], [18.687, 2.383, 17.828], [12.423, 3.195, 17.846], [10.05, 4.733, 17.509], [16.293, 3.958, 17.626], [13.984, 5.658, 17.41], [11.66, 7.234, 17.784], [9.363, 8.83, 17.6], [17.932, 6.404, 17.506], [15.595, 8.076, 17.558], [13.245, 9.634, 17.863], [10.878, 0.832, 17.909], [17.162, 10.416, 17.88], [14.77, 1.624, 17.878], [16.73, 1.993, 17.673], [10.472, 2.775, 17.711], [18.281, 4.368, 17.54], [14.332, 3.635, 17.717], [12.008, 5.194, 17.071], [9.721, 6.79, 17.543], [17.572, 8.439, 17.567], [15.948, 6.012, 17.39], [13.615, 7.644, 17.589], [11.321, 9.218, 17.674], [8.937, 0.429, 17.69], [15.192, 10.051, 17.697], [12.816, 1.256, 17.714], [8.915, 0.406, 19.887], [12.828, 1.236, 19.905], [10.464, 2.844, 19.875], [16.742, 2.047, 19.872], [14.393, 3.66, 19.853], [12.043, 5.223, 19.968], [9.684, 6.789, 19.757], [18.305, 4.436, 19.761], [15.954, 6.014, 19.655], [13.632, 7.585, 19.803], [11.26, 9.176, 19.861], [17.539, 8.373, 19.789], [15.193, 9.978, 19.875], [18.7, 2.425, 19.85], [12.431, 3.238, 19.853], [10.093, 4.817, 19.75], [16.35, 4.032, 19.786], [13.992, 5.619, 19.726], [11.656, 7.19, 19.815], [9.308, 8.787, 19.791], [17.915, 6.403, 19.738], [15.58, 7.996, 19.767], [13.226, 9.595, 19.868], [10.872, 0.823, 19.888], [17.143, 10.391, 19.873], [14.789, 1.632, 19.872], [18.705, 2.424, 22.002], [12.438, 3.221, 22.002], [10.087, 4.816, 22.002], [16.355, 4.019, 22.002], [14.005, 5.614, 22.002], [11.654, 7.209, 22.002], [9.304, 8.804, 22.002], [17.922, 6.412, 22.002], [15.571, 8.007, 22.002], [13.221, 9.602, 22.002], [10.871, 0.829, 22.002], [17.138, 10.399, 22.002], [14.788, 1.626, 22.002], [16.747, 2.025, 22.002], [10.479, 2.823, 22.002], [18.313, 4.418, 22.002], [14.396, 3.62, 22.002], [12.046, 5.215, 22.002], [9.696, 6.81, 22.002], [17.53, 8.405, 22.002], [15.963, 6.013, 22.002], [13.613, 7.608, 22.002], [11.263, 9.203, 22.002], [8.912, 0.43, 22.002], [15.18, 10.0, 22.002], [12.829, 1.228, 22.002], [8.912, 0.43, 24.115], [12.829, 1.228, 24.115], [10.479, 2.823, 24.115], [16.747, 2.025, 24.115], [14.396, 3.62, 24.115], [12.046, 5.215, 24.115], [9.696, 6.81, 24.115], [18.313, 4.418, 24.115], [15.963, 6.013, 24.115], [13.613, 7.608, 24.115], [11.262, 9.203, 24.115], [17.53, 8.405, 24.115], [15.18, 10.0, 24.115], [18.705, 2.424, 24.115], [12.438, 3.221, 24.115], [10.087, 4.816, 24.115], [16.355, 4.019, 24.115], [14.005, 5.614, 24.115], [11.654, 7.209, 24.115], [9.304, 8.804, 24.115], [17.922, 6.412, 24.115], [15.571, 8.007, 24.115], [13.221, 9.602, 24.115], [10.871, 0.829, 24.115], [17.138, 10.399, 24.115], [14.788, 1.626, 24.115]]}, "structure_relaxed_by_DFT": {"cell_angstrom": [[10.185, 0.0, 0.0], [0.0, 10.368, 0.0], [0.0, 0.0, 29.615]], "elements": ["O", "O", "O", "O", "O", "O", "O", "O", "Hf", "Hf", "Hf", "Hf", "Hf", "Hf", "Hf", "Hf", "O", "O", "O", "O", "O", "O", "O", "O", "O", "O", "O", "O", "O", "O", "O", "O", "Hf", "Hf", "Hf", "Hf", "Hf", "Hf", "Hf", "Hf", "O", "O", "O", "O", "O", "O", "O", "O", "O", "O", "O", "O", "O", "O", "O", "O", "Hf", "Hf", "Hf", "Hf", "Hf", "Hf", "Hf", "Hf", "O", "O", "O", "O", "O", "O", "O", "O", "O", "O", "O", "O", "O", "O", "O", "O", "Hf", "Hf", "Hf", "Hf", "Hf", "Hf", "Hf", "Hf", "O", "O", "O", "O", "O", "O", "O", "O", "Ti", "Ti", "Ti", "Ti", "Ti", "Ti", "Ti", "Ti", "Ti", "Ti", "Ti", "Ti", "Ti", "N", "N", "N", "N", "N", "N", "N", "N", "N", "N", "N", "N", "N", "Ti", "Ti", "Ti", "Ti", "Ti", "Ti", "Ti", "Ti", "Ti", "Ti", "Ti", "Ti", "Ti", "N", "N", "N", "N", "N", "N", "N", "N", "N", "N", "N", "N", "N", "Ti", "Ti", "Ti", "Ti", "Ti", "Ti", "Ti", "Ti", "Ti", "Ti", "Ti", "Ti", "Ti", "N", "N", "N", "N", "N", "N", "N", "N", "N", "N", "N", "N", "N", "Ti", "Ti", "Ti", "Ti", "Ti", "Ti", "Ti", "Ti", "Ti", "Ti", "Ti", "Ti", "Ti", "N", "N", "N", "N", "N", "N", "N", "N", "N", "N", "N", "N", "N"], "positions_angstrom": [[1.488, 1.514, 5.5], [1.488, 6.698, 5.5], [6.58, 1.514, 5.5], [6.58, 6.698, 5.5], [3.794, 4.166, 5.854], [3.794, 9.35, 5.854], [8.887, 4.166, 5.854], [8.887, 9.35, 5.854], [0.268, 0.239, 6.414], [0.268, 5.422, 6.414], [5.36, 0.239, 6.414], [5.36, 5.422, 6.414], [2.623, 2.762, 6.657], [2.623, 7.946, 6.657], [7.715, 2.762, 6.657], [7.715, 7.946, 6.657], [4.128, 1.546, 7.155], [4.128, 6.73, 7.155], [9.22, 1.546, 7.155], [9.22, 6.73, 7.155], [1.038, 3.871, 7.583], [1.038, 9.055, 7.583], [6.131, 3.871, 7.583], [6.131, 9.055, 7.583], [1.408, 1.202, 8.057], [1.408, 6.386, 8.057], [6.501, 1.202, 8.057], [6.501, 6.386, 8.057], [3.356, 3.508, 8.587], [3.356, 8.692, 8.587], [8.449, 3.508, 8.587], [8.449, 8.692, 8.587], [5.029, 2.372, 8.974], [5.029, 7.555, 8.974], [10.122, 2.372, 8.974], [10.122, 7.555, 8.974], [2.172, 4.947, 9.362], [2.172, 10.131, 9.362], [7.265, 4.947, 9.362], [7.265, 10.131, 9.362], [3.828, 0.927, 9.732], [3.828, 6.111, 9.732], [8.92, 0.927, 9.732], [8.92, 6.111, 9.732], [0.587, 3.844, 10.377], [0.587, 9.028, 10.377], [5.68, 3.844, 10.377], [5.68, 9.028, 10.377], [1.062, 1.33, 10.673], [1.046, 6.512, 10.718], [6.162, 1.333, 10.657], [6.159, 6.517, 10.636], [2.918, 4.286, 11.254], [2.91, 9.46, 11.294], [8.03, 4.247, 11.193], [8.034, 9.444, 11.215], [4.598, 0.238, 11.615], [4.596, 5.426, 11.606], [9.677, 0.241, 11.628], [9.681, 5.375, 11.622], [1.731, 2.82, 12.009], [1.704, 8.006, 12.067], [6.82, 2.839, 12.016], [6.819, 8.007, 11.993], [3.463, 1.75, 12.314], [3.386, 6.856, 12.374], [8.517, 1.731, 12.367], [8.502, 6.826, 12.396], [0.243, 3.942, 12.887], [0.215, 9.162, 12.942], [5.271, 3.966, 12.947], [5.29, 9.135, 12.928], [0.661, 1.334, 13.38], [0.682, 6.498, 13.537], [5.774, 1.293, 13.322], [5.781, 6.496, 13.256], [2.547, 3.506, 13.965], [2.478, 8.616, 14.055], [7.705, 3.787, 13.776], [7.72, 8.841, 13.774], [4.192, 2.376, 14.229], [4.204, 7.618, 14.214], [9.273, 2.557, 14.241], [9.17, 7.539, 14.282], [1.592, 5.044, 14.731], [1.353, 10.224, 14.61], [6.39, 5.009, 14.593], [6.563, 10.196, 14.577], [3.191, 0.799, 14.892], [3.634, 5.902, 15.089], [8.028, 1.199, 15.02], [7.881, 6.305, 15.241], [5.491, 3.454, 15.474], [5.435, 8.591, 15.436], [-0.104, 4.126, 15.384], [-0.173, 8.887, 15.46], [18.673, 2.335, 17.647], [12.403, 3.178, 17.654], [10.047, 4.696, 17.393], [16.282, 3.911, 17.498], [13.962, 5.613, 17.324], [11.645, 7.172, 17.638], [9.336, 8.798, 17.414], [17.922, 6.365, 17.353], [15.558, 8.024, 17.425], [13.218, 9.603, 17.683], [10.868, 0.798, 17.588], [17.135, 10.383, 17.659], [14.758, 1.578, 17.687], [16.718, 1.963, 17.604], [10.456, 2.752, 17.624], [18.273, 4.328, 17.432], [14.318, 3.599, 17.632], [11.996, 5.16, 16.86], [9.701, 6.752, 17.458], [17.554, 8.378, 17.498], [15.928, 5.964, 17.219], [13.59, 7.612, 17.456], [11.282, 9.152, 17.651], [8.914, 0.37, 17.597], [15.157, 9.993, 17.632], [12.81, 1.224, 17.614], [8.907, 0.369, 19.737], [12.799, 1.205, 19.74], [10.447, 2.792, 19.728], [16.732, 2.0, 19.73], [14.375, 3.625, 19.717], [12.024, 5.183, 19.813], [9.669, 6.752, 19.614], [18.29, 4.398, 19.605], [15.937, 5.974, 19.456], [13.616, 7.541, 19.641], [11.238, 9.147, 19.726], [17.523, 8.333, 19.654], [15.179, 9.937, 19.742], [18.684, 2.386, 19.712], [12.413, 3.199, 19.715], [10.07, 4.78, 19.659], [16.333, 3.996, 19.678], [13.984, 5.582, 19.642], [11.638, 7.158, 19.699], [9.289, 8.743, 19.682], [17.895, 6.36, 19.63], [15.565, 7.952, 19.659], [13.206, 9.556, 19.723], [10.855, 0.789, 19.722], [17.126, 10.35, 19.713], [14.768, 1.593, 19.723], [18.688, 2.384, 21.887], [12.421, 3.181, 21.887], [10.07, 4.776, 21.887], [16.338, 3.979, 21.887], [13.988, 5.574, 21.887], [11.637, 7.169, 21.887], [9.287, 8.764, 21.887], [17.905, 6.371, 21.887], [15.554, 7.966, 21.887], [13.204, 9.561, 21.887], [10.854, 0.789, 21.887], [17.121, 10.359, 21.887], [14.771, 1.586, 21.887], [16.73, 1.985, 21.887], [10.462, 2.782, 21.887], [18.296, 4.378, 21.887], [14.379, 3.58, 21.887], [12.029, 5.175, 21.887], [9.679, 6.77, 21.887], [17.513, 8.365, 21.887], [15.946, 5.973, 21.887], [13.596, 7.568, 21.887], [11.246, 9.163, 21.887], [8.895, 0.39, 21.887], [15.163, 9.96, 21.887], [12.812, 1.188, 21.887], [8.895, 0.39, 23.999], [12.812, 1.188, 23.999], [10.462, 2.782, 23.999], [16.73, 1.985, 23.999], [14.379, 3.58, 23.999], [12.029, 5.175, 23.999], [9.679, 6.77, 23.999], [18.296, 4.378, 23.999], [15.946, 5.973, 23.999], [13.596, 7.568, 23.999], [11.246, 9.163, 23.999], [17.513, 8.365, 23.999], [15.163, 9.96, 23.999], [18.688, 2.384, 23.999], [12.421, 3.181, 23.999], [10.07, 4.776, 23.999], [16.338, 3.979, 23.999], [13.988, 5.574, 23.999], [11.637, 7.169, 23.999], [9.287, 8.764, 23.999], [17.905, 6.371, 23.999], [15.554, 7.966, 23.999], [13.204, 9.561, 23.999], [10.854, 0.789, 23.999], [17.121, 10.359, 23.999], [14.771, 1.586, 23.999]]}, "run_times": ["search of a film's placings with PET-MAD (200 atoms): 243 s on 16 vCPUs (AMD EPYC).", "r²SCAN+rVV10 relaxation of a slab, 5 runs (96 to 200 atoms): 122 to 1,254 s each on 16 vCPUs (AMD EPYC, Intel Xeon).", "r²SCAN+rVV10 levels of a slab (200 atoms): 237 s on 16 vCPUs (AMD EPYC)."]}